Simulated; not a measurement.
{"formula": "RbYS2", "space_group": "R-3m", "property": "spin–orbit splittings at the band edges", "method": {"name": "r²SCAN with spin–orbit coupling", "program": "dft", "known_error": "In our tests on 11 semiconductors with no atom heavier than tellurium, r²SCAN's split-off energies were typically 5% under the measured ones (in Carrier and Wei, arXiv:cond-mat/0403409), while its gaps are usually too narrow, and its spin splittings have had only one test against measurement (Sakano et al., arXiv:1205.3005)."}, "notes": ["The bands, and so the gap, were made self-consistent with spin–orbit coupling, with no atom moved.", "The crystal has an inversion, which with time reversal keeps every level twofold, so no band's spins are split.", "Coordinates of k are in the reciprocal axes of the conventional cell.", "The remaining notes are on the crystal's structure and ground state.", "The gap in r²SCAN+rVV10 is typically 20 to 30% too narrow, by our tests."], "values": {"r²SCAN_gap_without_the_coupling_eV": 2.69, "r²SCAN_gap_with_the_coupling_eV": 2.66, "valence_top_at": "Γ", "conduction_bottom_at": "zone-boundary point k = (0, 0.5, 1)", "valence_spin_splitting_meV": 0, "valence_spin_splitting_coefficient_α_eV_Å": 0, "conduction_spin_splitting_meV": 0, "conduction_spin_splitting_coefficient_α_eV_Å": 0}, "measured": ["Measured on RbYS2 (R-3m): band gap 4.04 eV (doped, band edge in photoluminescence excitation)."], "structure": {"cell": {"a": 4.046, "c": 22.828}, "sites": [["Rb", "3a", 0, 0, 0], ["Y", "3b", 0, 0, 0.5], ["S", "6c", 0, 0, 0.2313]], "relaxed_in": "r²SCAN+rVV10", "starting_structure": "a measured one from the Crystallography Open Database"}, "ground_state": {"method": "r²SCAN+rVV10", "program": "dft", "energy_above_hull_meV_per_atom": 0, "magnetic_order": "none"}, "notes_on_the_results": {"notes": ["Without the coupling, the valence edge at Γ has three levels within 243 meV. With it, the second pair of levels there lies 63 meV lower than the first, and the third 290 meV lower. The closest fit to one threefold level has a split-off energy of 110 meV. That doesn't count as a value, since unrelated levels can fit an energy so far under their spread by chance.", "Without the coupling, the conduction edge isn't a threefold level that lies clear of the other bands, so it gets no split-off energy."]}, "run_times": {"this_property": ["r²SCAN single point, 2 runs (4 atoms): 4 s (100 k-points) and 6 s (392 k-points) on 4 vCPUs (AMD EPYC).", "r²SCAN single point with band energies, 2 runs (4 atoms, 100 k-points): 4 s (bands at 8 k-points) and 6 s (bands at 68 k-points) on 4 vCPUs (AMD EPYC).", "r²SCAN+SOC single point with band energies (4 atoms, 100 k-points, with a search for the band edges over many further k-points): 6 s on 16 vCPUs (AMD EPYC).", "Together these used 2.9 vCPU-minutes."]}}